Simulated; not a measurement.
{"formula": "Sr2Bi2O2Te3", "space_group": "C2/m", "property": "Seebeck coefficient against doping and temperature", "of": {"carriers": "electrons"}, "method": {"name": "Boltzmann equation at a constant relaxation time, on r²SCAN's bands with spin–orbit coupling and without rVV10", "program": "The DFT code and BoltzTraP2 26.3.1", "known_error": "In our tests on 18 doped crystals with gaps under 1 eV in r²SCAN, it missed 76 measured coefficients by 24 μV/K in the median, and nine in ten by under 100. Our checks add no k-points between the lines that a note describes, so a value can occasionally be off by several times what they show, above all where many bands cross near an edge, as in a supercell."}, "notes": ["Each mass is that of one parabolic band with as many electrons and the same conductivity or Seebeck coefficient. Those are of the electrons alone, and count the undoped crystal's own among them.", "While one sign of carrier conducts, the coefficient depends on how the relaxation time changes with energy, and not on its length. The second set of values has scattering in proportion to the density of states, which in doped crystals missed measurements by more, nearly always falling short, and sometimes had the wrong sign.", "The highest power factor is sought among the dopings of 10¹⁷ to 10²¹ per cm³ that give the coefficient the carriers' own sign, and leave the Fermi level within 0.5 eV of the gap.", "Doping only moves the Fermi level in the static crystal's bands, which is crude at 10²¹ per cm³. Phonon drag and polarons are left out, and whether the crystal can be so doped or so heated isn't calculated.", "The remaining notes are on the crystal's structure and ground state.", "Without spin–orbit coupling, the gap in r²SCAN+rVV10 of a compound of Pb, Bi or Po can be far wider than the real one, as it is in PbTe and Bi₂Te₃.", "With spin–orbit coupling a gap in r²SCAN+rVV10 is usually too narrow, so it needn't be nearer the real one than the gap without."], "caution": "Some of these results are doubtful; see the notes after them.", "structure": {"cell": {"a": 14.221, "b": 4.276, "c": 9.644, "beta": 121.12}, "sites": [["Sr", "4i", 0.1212, 0, 0.4098], ["Bi", "4i", 0.3101, 0, 0.8599], ["O", "4i", 0.3119, 0, 0.6419], ["Te", "2a", 0, 0, 0], ["Te", "4i", 0.3726, 0, 0.2793]], "relaxed_in": "r²SCAN+rVV10", "starting_structure": "a calculated one, made by putting other elements into a structure from the Materials Project or the Crystallography Open Database and relaxing it with the learned potential PET-OMat"}, "values": {"net_doping_per_cm3": [1e+18, 1e+19, 1e+20, 1e+21], "seebeck_coefficient_microvolt_per_K": {"300 K": [-579, -385, -212, -74], "600 K": [-672, -496, -302, -123], "900 K": [33, -454, -341, -149]}, "seebeck_coefficient_with_scattering_by_density_of_states_microvolt_per_K": {"300 K": [-452, -259, -101, -53], "600 K": [-492, -401, -217, -88], "900 K": [343, -179, -282, -124]}, "seebeck_coefficient_by_axis_microvolt_per_K": {"best conducting": {"300 K": [-568, -373, -200, -68], "600 K": [-672, -486, -293, -119], "900 K": [-121, -481, -338, -150]}, "second": {"300 K": [-630, -436, -260, -90], "600 K": [-682, -525, -328, -132], "900 K": [187, -411, -350, -149]}, "third": {"300 K": [null, null, null, null], "600 K": [null, null, null, null], "900 K": [null, null, null, null]}}, "conductivity_over_relaxation_time_1e18_per_ohm_m_s": {"300 K": [0.054, 0.53, 4.8, 36], "600 K": [0.041, 0.4, 3.9, 33], "900 K": [0.18, 0.37, 3.3, 29]}, "conductivity_over_relaxation_time_by_axis_1e18_per_ohm_m_s": {"best conducting": {"300 K": [0.13, 1.3, 11, 74], "600 K": [0.087, 0.86, 8.3, 66], "900 K": [0.3, 0.75, 6.8, 59]}, "second": {"300 K": [0.03, 0.3, 3.0, 34], "600 K": [0.032, 0.31, 3.1, 31], "900 K": [0.22, 0.33, 2.9, 27]}, "third": {"300 K": [null, null, null, null], "600 K": [null, null, null, null], "900 K": [null, null, null, null]}}, "undoped_seebeck_coefficient_microvolt_per_K": {"600 K": 208, "900 K": 164}, "undoped_seebeck_coefficient_with_scattering_by_density_of_states_microvolt_per_K": {"600 K": 547, "900 K": 374}, "undoped_seebeck_coefficient_by_axis_microvolt_per_K": {"best conducting": {"600 K": -19, "900 K": 19}, "second": {"600 K": 419, "900 K": 291}, "third": {"600 K": 600, "900 K": null}}, "undoped_conductivity_over_relaxation_time_1e18_per_ohm_m_s": {"600 K": 0.0095, "900 K": 0.2}, "undoped_conductivity_over_relaxation_time_by_axis_1e18_per_ohm_m_s": {"best conducting": {"600 K": 0.015, "900 K": 0.3}, "second": {"600 K": 0.012, "900 K": 0.25}, "third": {"600 K": 0.0019, "900 K": null}}, "undoped_carriers_of_each_sign_per_cm3": {"600 K": 8e+16, "900 K": 1.9e+18}, "fermi_level_above_the_conduction_band_bottom_eV": {"300 K": [-0.1, -0.04, 0.03, 0.14], "600 K": [-0.28, -0.16, -0.03, 0.12], "900 K": [-0.41, -0.3, -0.12, 0.1]}, "conductivity_mass_in_electron_masses": {"300 K": [0.52, 0.53, 0.59, 0.78], "600 K": [0.71, 0.71, 0.73, 0.86], "900 K": [0.84, 0.85, 0.86, 0.98]}, "seebeck_mass_in_electron_masses": {"300 K": [1.9, 2.0, 2.3, 2.6], "600 K": [2.4, 2.4, 2.4, 2.3], "900 K": [2.2, 2.2, 2.2, 2.0]}, "highest_power_factor_over_relaxation_time_1e10_W_per_m_K2_s": {"300 K": 27, "600 K": 54, "900 K": 67}, "doping_at_that_power_factor_per_cm3": {"300 K": 4e+20, "600 K": 5e+20, "900 K": 7e+20}, "seebeck_coefficient_at_that_power_factor_microvolt_per_K": {"300 K": -134, "600 K": -168, "900 K": -181}, "gap_of_these_bands_eV": 0.71}, "ground_state": {"method": "r²SCAN+rVV10", "program": "dft", "energy_above_hull_meV_per_atom": 0, "magnetic_order": "none"}, "notes_on_the_results": {"notes": ["The undoped crystal's own electrons and holes change the coefficient by 10 μV/K or more up to 10¹⁸ per cm³ at 600 K and up to 10¹⁹ at 900 K, and the second set's often at heavier doping and lower temperature too. Those values, of which some even have their sign reversed, hang on the gap, and on giving electrons and holes the same relaxation time. r²SCAN usually makes a gap too narrow. HSE06 gives these bands a gap of 0.84 eV.", "The bands have a gap of 0.71 eV, against a gap of 1.07 eV without spin–orbit coupling.", "Within 0.3 eV of their bottom, the conduction bands have minima at the zone-boundary point k = (1, 0, 0) (one valley), at the zone-boundary point k = (0.5, 0.5, 0) (one valley, 0.06 eV higher) and at a point near k = (1, 0.31, 0) (2 valleys, 0.09 eV higher). Here k is in the reciprocal axes of the conventional cell. Valleys with a barrier of under 15 meV between them count as one. Where two bands cross, the interpolation can make the crossing look like a valley.", "The sums count the calculated bands' states within 1.2 eV of the band edges, with BoltzTraP2's limit on the Fermi function's argument (fd._FD_XMAX) set to 60. For the second set, our script finds the mean squared velocity at each energy in bins of 0.005 meV, on up to eight randomly shifted k-meshes.", "BoltzTraP2 interpolated the bands from 5,813 k-points that symmetry leaves distinct, and misses further points near the edges by about 1 meV. The crystal's lattice planes lie up to 8.3 Å apart, so each k-point near a band edge was put on a line of 16 across the zone, at right angles to those planes. As a check, the sums were repeated with lines of half as many, and with a Fourier series that is smoother from one line to the next, each time with other random shifts. That changes the given tables of Seebeck coefficients and conductivities by 5% or less, with a coefficient's size taken as at least 86 μV/K and at most 500. Any that it changes by over 5%, or doesn't give, is null, as is an axis's coefficient wherever its conductivity is. So is any mass or power factor that rests on one, or itself changes by over 10%, or whose best doping isn't settled.", "The undoped values hang on the gap, and the coefficient above all on the assumption that electrons and holes have the same relaxation time. At 600 K they hold only for a perfect crystal, since a real one's defects can outnumber so few carriers. At 300 K so few carriers cross the gap that they aren't given.", "The values without an axis are for grains of all orientations side by side. In so low a symmetry the axes are the conductivity's principal ones, which are found anew at each doping and temperature. It can conduct under 5% as well along the third as it does at best, so the coefficient there is of little use, and a few carriers of the other sign can set it."]}, "run_times": {"this_property": ["r²SCAN single point, 2 runs (9 atoms): 11 s (48 k-points) and 17 s (189 k-points) on 4 vCPUs (AMD EPYC).", "r²SCAN single point with band energies, 3 runs (9 atoms, 48 k-points): from 16 s (bands at 30 k-points) to 20 s (bands at 57 k-points) on 4 vCPUs (AMD EPYC), summing to 56 s.", "r²SCAN+SOC single point with band energies, 4 runs (9 atoms, 48 k-points): from 12 s (bands at 5 k-points) to 1.9 min (bands at 290 k-points) on 16 vCPUs (Intel Xeon), summing to 4.1 min.", "r²SCAN+SOC single point with band energies, 21 runs (9 atoms, 48 k-points): from 42 s (bands at 249 k-points) to 3.1 min (bands at 250 k-points) on 16 vCPUs (Intel Xeon), summing to 35 min.", "BoltzTraP2, band interpolation and Boltzmann transport, 3 runs (9 atoms, 5 bands): from 2.6 min (2,913 irreducible k-points) to 9.2 min (5,813 irreducible k-points) on 16 vCPUs, summing to 17 min.", "BoltzTraP2, band interpolation and search for valleys (9 atoms, 5 bands, 580 irreducible k-points): 17 s on 4 vCPUs (AMD EPYC).", "Together these used 15 vCPU-hours."]}}